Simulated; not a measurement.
{"formula": "AgAlSe2", "space_group": "I-42d", "property": "phonon spectrum", "method": {"name": "harmonic phonons by finite displacements in r²SCAN", "program": "The DFT code for the forces and phonopy 4.13 for the interpolation, with our own scripts for the force constants and sums", "known_error": "In our tests of r²SCAN on insulators without moments, the highest optical frequency at Γ, without any longitudinal shift, was typically 1.3% from the measured one (91 crystals) and the entropy at 298 K 1.2% (62), with nine in ten within about 6 and 4%, but one soft polar mode was 30% too low."}, "notes": ["The force constants are from frozen waves at 4 distinct wavevectors, on a superlattice that is at least 11 Å across.", "The LO–TO splitting is from Born charges and ε∞ found by perturbation theory with r²SCAN.", "The optical frequencies at Γ are without the shift of the longitudinal modes.", "The sums over the modes are given whether or not the crystal survives to each temperature, and leave out anharmonicity and thermal expansion.", "An instability between the calculated wavevectors could be missed, as could a weak one to a uniform strain.", "The Debye temperature is that of a Debye spectrum with the same mean frequency, and can lie far from the usual one, which rests on the sound waves.", "The dispersion's lines are in the reciprocal axes of the conventional cell, and run from Γ up to the wave that doubles the primitive cell. A point with * is interpolated, which is least sure for the lowest branches, and can make a real mode imaginary. At ζ = 0 the longitudinal modes have their shift for that direction.", "Wavevectors q are in the reciprocal axes of the conventional cell.", "The remaining notes are on the crystal's structure and ground state.", "r²SCAN puts Cu's and Ag's filled d levels too high, so such a compound's gap is typically 0.6 to 1.1 eV too narrow, and can close."], "structure": {"cell": {"a": 6, "c": 10.939}, "sites": [["Ag", "4a", 0, 0, 0], ["Al", "4b", 0, 0, 0.5], ["Se", "8d", 0.2876, 0.25, 0.125]], "relaxed_in": "r²SCAN", "starting_structure": "a measured one from the Crystallography Open Database"}, "values": {"has_imaginary_modes": false, "highest_frequency_cm-1": 389, "optical_frequencies_at_gamma_cm-1": [28, 28, 54, 61, 92, 92, 148, 148, 150, 152, 152, 152, 166, 174, 216, 332, 339, 339, 355, 360, 360], "highest_longitudinal_frequency_at_gamma_cm-1": 389, "frequencies_at_zone_boundary_cm-1": {"q = (0, 0, 1)": [27, 27, 46, 46, 50, 50, 90, 90, 124, 124, 141, 141, 148, 148, 150, 150, 194, 194, 333, 333, 364, 364, 380, 380], "q = (1/2, 0, 1/2)": [30, 34, 41, 49, 57, 65, 82, 96, 115, 122, 132, 134, 137, 157, 163, 169, 184, 207, 334, 337, 352, 360, 361, 386], "q = (1/2, 1/2, 0)": [32, 32, 41, 41, 48, 48, 88, 88, 123, 123, 142, 142, 147, 147, 157, 157, 200, 200, 337, 337, 361, 361, 370, 370]}, "dispersion_cm-1": {"(ζ, 0, 0)": {"ζ = 0": [0, 0, 0, 28, 28, 54, 61, 92, 95, 148, 150, 150, 151, 152, 154, 166, 174, 216, 332, 339, 345, 355, 360, 389], "ζ = 1/4*": [22, 27, 32, 37, 50, 58, 69, 90, 93, 133, 139, 142, 151, 159, 160, 169, 177, 213, 331, 338, 349, 354, 362, 388], "ζ = 1/2*": [33, 38, 38, 46, 59, 66, 83, 96, 104, 122, 132, 132, 146, 158, 162, 166, 185, 206, 334, 337, 351, 360, 360, 386], "ζ = 3/4*": [31, 36, 45, 46, 51, 56, 87, 94, 124, 124, 134, 138, 140, 151, 158, 158, 191, 198, 335, 339, 357, 358, 374, 383], "ζ = 1": [27, 27, 46, 46, 50, 50, 90, 90, 124, 124, 141, 141, 148, 148, 150, 150, 194, 194, 333, 333, 364, 364, 380, 380]}, "(ζ, ζ, 0)": {"ζ = 0": [0, 0, 0, 28, 28, 54, 61, 92, 95, 148, 150, 150, 151, 152, 154, 166, 174, 216, 332, 339, 345, 355, 360, 389], "ζ = 1/8*": [19, 19, 30, 32, 39, 55, 65, 92, 92, 139, 142, 147, 150, 155, 161, 169, 176, 215, 332, 339, 347, 354, 362, 387], "ζ = 1/4*": [28, 32, 36, 36, 57, 63, 78, 90, 91, 129, 135, 142, 148, 153, 164, 170, 181, 211, 333, 338, 352, 355, 366, 381], "ζ = 3/8*": [33, 34, 36, 41, 52, 57, 86, 89, 109, 126, 138, 140, 145, 149, 160, 166, 190, 207, 336, 337, 358, 360, 368, 374], "ζ = 1/2": [32, 32, 41, 41, 48, 48, 88, 88, 123, 123, 142, 142, 147, 147, 157, 157, 200, 200, 337, 337, 361, 361, 370, 370]}, "(0, 0, ζ)": {"ζ = 0": [0, 0, 0, 28, 28, 54, 61, 92, 92, 148, 148, 150, 151, 151, 159, 166, 174, 216, 339, 339, 355, 360, 360, 372], "ζ = 1/4*": [12, 12, 28, 30, 30, 53, 64, 92, 92, 147, 147, 149, 151, 151, 158, 163, 176, 214, 337, 337, 356, 364, 364, 371], "ζ = 1/2*": [21, 21, 38, 38, 43, 51, 78, 91, 91, 145, 145, 148, 150, 150, 155, 157, 181, 208, 335, 335, 359, 369, 371, 371], "ζ = 3/4*": [26, 26, 45, 46, 46, 48, 91, 91, 102, 141, 142, 142, 149, 149, 150, 152, 188, 201, 334, 334, 361, 367, 378, 378], "ζ = 1": [27, 27, 46, 46, 50, 50, 90, 90, 124, 124, 141, 141, 148, 148, 150, 150, 194, 194, 333, 333, 364, 364, 380, 380]}}, "density_of_states": {"bin_width_cm-1": 20, "percent_of_modes": [0, 12, 11, 2, 9, 2, 11, 14, 6, 4, 4, 0, 0, 0, 0, 0, 8, 7, 7, 3]}, "mean_frequency_cm-1": 170, "mean_frequency_by_element_cm-1": {"Ag": 71, "Al": 309, "Se": 151}, "debye_temperature_of_the_mean_frequency_K": 327, "widest_gap_cm-1": 115, "branch_groups": [{"branches": 18, "range_cm-1": [0, 216], "kinetic_energy_percent": {"Se": 60, "Ag": 33}}, {"branches": 6, "range_cm-1": [331, 389], "kinetic_energy_percent": {"Al": 81, "Se": 19}}], "zero_point_energy_meV_per_atom": 31.7, "vibrational_free_energy_meV_per_atom": {"50 K": 30, "100 K": 24, "200 K": 0, "298 K": -34, "600 K": -181, "1000 K": -436}, "vibrational_entropy_J_per_K_mol_atoms": {"50 K": 7.1, "100 K": 15.9, "200 K": 29.0, "298 K": 37.9, "600 K": 54.6, "1000 K": 67.2}, "isochoric_heat_capacity_J_per_K_mol_atoms": {"50 K": 9.5, "100 K": 15.9, "200 K": 21.3, "298 K": 23.1, "600 K": 24.4, "1000 K": 24.8}, "isochoric_specific_heat_at_298_K_J_per_g_K": 0.315, "mean_on_site_force_constant_N_per_m": {"Ag": 45, "Al": 168, "Se": 136}, "rms_displacement_along_one_axis_at_298_K_Å": {"Ag": 0.179, "Al": 0.11, "Se": 0.121}, "rms_displacement_along_one_axis_at_0_K_Å": {"Ag": 0.055, "Al": 0.053, "Se": 0.045}, "rms_displacement_by_axis_at_298_K_Å": {"Ag": {"c": 0.187, "perpendicular to c": 0.175}, "Al": {"c": 0.11, "perpendicular to c": 0.11}, "Se": {"c": 0.129, "perpendicular to c": 0.116}}}, "ground_state": {"method": "r²SCAN", "program": "dft", "energy_above_hull_meV_per_atom": 0, "magnetic_order": "none"}, "notes_on_the_results": {"notes": ["The zone's boundary is listed only where a wave doubles the cell. The softest mode there has 68% of its kinetic energy on Ag and 32% on Se, and moves the atoms mostly perpendicular to c. Ag moves furthest."]}, "run_times": {"this_property": ["r²SCAN single point, 9 runs (8 atoms, 128 k-points): 20 to 37 s each on 4 vCPUs (Intel Xeon), summing to 4.9 min.", "r²SCAN single point, 23 runs (16 atoms, 64 k-points): 8 to 42 s each on 16 vCPUs, summing to 7.4 min.", "r²SCAN DFPT permittivity and Born charges with their ground state (8 atoms, 75 k-points, further k-points of its own for the field's response): 45 s on 4 vCPUs (AMD EPYC).", "phonopy, phonon spectrum and thermal properties from given force constants (8 atoms): 1 s on 4 vCPUs (AMD EPYC).", "phonopy, phonon density of states from given force constants (8 atoms): 1 s on 4 vCPUs (AMD EPYC).", "phonopy, phonon dispersion from given force constants (8 atoms): 1 s on 4 vCPUs (AMD EPYC).", "Together these used 2.4 vCPU-hours."]}}